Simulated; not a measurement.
{"formula": "USe2O7", "space_group": "P-1", "property": "electric field gradients and quadrupole couplings", "method": {"name": "r²SCAN+rVV10", "program": "dft", "known_error": "In our tests on 74 crystals, 83 quadrupole couplings of various elements lay typically 10% from the measured ones, and within 25% four times in five, though small ones can be far off."}, "notes": ["The gradients are for atoms at rest. Vzz is the tensor's principal value of largest size. A coupling is the size of eQVzz/h, for the isotope's tabulated quadrupole moment Q (Stone, IAEA, INDC(NDS)-0833, 2021). A site's number counts its element's sites in the structure's order. The gradients are calculated with harder PAW data than usual, which can change the gradients at elements other than U by about a tenth.", "Spin–orbit coupling is left out, which can move the gradients at and beside U. In our tests it moved some heavy elements' by next to nothing, and Bi's in Bi₂Se₃ by over half.", "The remaining notes are on the crystal's structure and ground state.", "Where empty 5f levels set the gap, that in r²SCAN+rVV10 can be far narrower than a hybrid functional's, and we haven't tested it against measurement.", "With spin–orbit coupling a gap in r²SCAN+rVV10 is usually too narrow, so it needn't be nearer the real one than the gap without."], "caution": "The crystal's structure or ground state is in some doubt; see the notes after the results.", "structure": {"cell": {"a": 6.691, "b": 9.386, "c": 11.333, "alpha": 109.56, "beta": 92.92, "gamma": 94.12}, "sites": [["U", "2i", 0.0735, 0.4541, 0.2621], ["U", "2i", 0.3702, 0.8482, 0.26], ["Se", "2i", 0.0109, 0.133, 0.3829], ["Se", "2i", 0.1565, 0.2484, 0.8491], ["Se", "2i", 0.432, 0.5406, 0.8459], ["Se", "2i", 0.4636, 0.2673, 0.3859], ["O", "2i", 0.0182, 0.3488, 0.0993], ["O", "2i", 0.0419, 0.6858, 0.2098], ["O", "2i", 0.0674, 0.7495, 0.6875], ["O", "2i", 0.0977, 0.9959, 0.2626], ["O", "2i", 0.1338, 0.5651, 0.4225], ["O", "2i", 0.2472, 0.232, 0.4652], ["O", "2i", 0.2647, 0.5061, 0.7229], ["O", "2i", 0.286, 0.1803, 0.723], ["O", "2i", 0.3061, 0.4289, 0.9286], ["O", "2i", 0.3438, 0.8719, 0.4205], ["O", "2i", 0.3471, 0.3104, 0.2676], ["O", "2i", 0.3923, 0.8169, 0.0978], ["O", "2i", 0.39, 0.5772, 0.2181], ["O", "2i", 0.4749, 0.9066, 0.6884]], "relaxed_in": "r²SCAN+rVV10", "starting_structure": "a calculated one from the Materials Project"}, "values": {"sites": {"U1": {"Vzz_1e21_V_per_m2": 96.4, "asymmetry": 0.12, "Vzz_axis": "towards a neighbouring O"}, "U2": {"Vzz_1e21_V_per_m2": 96.5, "asymmetry": 0.1, "Vzz_axis": "towards a neighbouring O"}, "Se1": {"Vzz_1e21_V_per_m2": -37.5, "asymmetry": 0.49}, "Se2": {"Vzz_1e21_V_per_m2": -38.0, "asymmetry": 0.53}, "Se3": {"Vzz_1e21_V_per_m2": -38.0, "asymmetry": 0.51}, "Se4": {"Vzz_1e21_V_per_m2": -37.4, "asymmetry": 0.48}, "O1": {"Vzz_1e21_V_per_m2": -0.78, "asymmetry": 0.66, "isotope": "17O", "quadrupole_coupling_size_MHz": 0.483, "highest_NQR_line_MHz": 0.135}, "O2": {"Vzz_1e21_V_per_m2": 14.1, "asymmetry": 0.34, "isotope": "17O", "quadrupole_coupling_size_MHz": 8.73, "highest_NQR_line_MHz": 2.56}, "O3": {"Vzz_1e21_V_per_m2": 14.0, "asymmetry": 0.25, "isotope": "17O", "quadrupole_coupling_size_MHz": 8.64, "highest_NQR_line_MHz": 2.56}, "O4": {"Vzz_1e21_V_per_m2": 13.6, "asymmetry": 0.3, "isotope": "17O", "quadrupole_coupling_size_MHz": 8.4, "highest_NQR_line_MHz": 2.47}, "O5": {"Vzz_1e21_V_per_m2": -0.56, "asymmetry": 0.72, "isotope": "17O", "quadrupole_coupling_size_MHz": 0.347, "highest_NQR_line_MHz": 0.096}, "O6": {"Vzz_1e21_V_per_m2": 15.8, "asymmetry": 0.67, "isotope": "17O", "quadrupole_coupling_size_MHz": 9.78, "highest_NQR_line_MHz": 2.73}, "O7": {"Vzz_1e21_V_per_m2": 13.4, "asymmetry": 0.2, "isotope": "17O", "quadrupole_coupling_size_MHz": 8.31, "highest_NQR_line_MHz": 2.47}, "O8": {"Vzz_1e21_V_per_m2": 13.3, "asymmetry": 0.22, "isotope": "17O", "quadrupole_coupling_size_MHz": 8.23, "highest_NQR_line_MHz": 2.44}, "O9": {"Vzz_1e21_V_per_m2": 15.6, "asymmetry": 0.67, "isotope": "17O", "quadrupole_coupling_size_MHz": 9.66, "highest_NQR_line_MHz": 2.7}, "O10": {"Vzz_1e21_V_per_m2": -0.5, "asymmetry": 0.79, "isotope": "17O", "quadrupole_coupling_size_MHz": 0.308, "highest_NQR_line_MHz": 0.084}, "O11": {"Vzz_1e21_V_per_m2": 13.6, "asymmetry": 0.31, "isotope": "17O", "quadrupole_coupling_size_MHz": 8.41, "highest_NQR_line_MHz": 2.48}, "O12": {"Vzz_1e21_V_per_m2": -0.55, "asymmetry": 0.28, "isotope": "17O", "quadrupole_coupling_size_MHz": 0.339, "highest_NQR_line_MHz": 0.1}, "O13": {"Vzz_1e21_V_per_m2": 14.0, "asymmetry": 0.35, "isotope": "17O", "quadrupole_coupling_size_MHz": 8.64, "highest_NQR_line_MHz": 2.53}, "O14": {"Vzz_1e21_V_per_m2": 13.9, "asymmetry": 0.24, "isotope": "17O", "quadrupole_coupling_size_MHz": 8.63, "highest_NQR_line_MHz": 2.56}}}, "ground_state": {"method": "r²SCAN+rVV10", "program": "dft", "energy_above_hull_meV_per_atom": 2, "magnetic_order": "none"}, "notes_on_the_results": {"notes": ["The remaining notes are on the crystal's structure and ground state.", "The ground state's band edges weren't searched for again with spin–orbit coupling, so its gap with that may be too wide."]}, "run_times": {"this_property": ["r²SCAN+rVV10 single point with electric field gradients (40 atoms, 60 k-points, 800 eV cutoff): 2.7 min on 16 vCPUs (AMD EPYC)."]}}